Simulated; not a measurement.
{"formula": "Ca3MgI2Br6", "space_group": "C2/m", "property": "orbital make-up of the electronic states", "method": {"name": "r²SCAN+rVV10, with Löwdin's projections of the states", "program": "our DFT code", "known_error": "In our tests on 61 crystals, our DFT code and VASP agreed within 0.05 eV on a centre and 1 point on a share nine times in ten, but another choice of orbitals often changes a share by 10 to 60% of itself, and typically moves a centre by 0.1 eV, or by 0.3 for an early metal's d and 0.7 for a metal's p."}, "notes": ["Our DFT code projects the states on free atoms' orbitals, made orthogonal by Löwdin's method, and our own script averages over energy, so counts and shares are approximate.", "A shell's centre is the mean energy of the middle 80% of its filled states, over all its element's atoms, and its marks are the means around their 10% and 90% points. Its count includes its share of the bonds, so a formally empty shell has one too.", "Energies are from the valence-band top, and states are counted down to −17 eV. A shell may have gaps between its marks, so its centre is a mean and needn't be a level. Weight in a distant band can pull a mark far out, and the centre too.", "The shares of the highest filled and the lowest empty state are means over any states that are degenerate with them. Those within 0.3 eV can differ, since a flatter band nearby can outweigh that state.", "The rest of the states lies in shells that aren't named, such as most elements' outer s, or in no orbital, as between the atoms. At the lowest empty state it is so large that the named shells are a poor description. Most metals' empty p shells aren't projected on, so their neighbours' counts and shares take in part of that weight.", "The empty d shell of Ca is projected on for the shares, and not for the counts.", "The d shell of Ca is wide enough to take in part of the neighbours' states, so its weight in the filled states can be too high.", "These states are calculated without spin–orbit coupling, which would split Br 4p and I 5p.", "The remaining notes are on the crystal's structure and ground state.", "The gap of a halide in r²SCAN+rVV10 is typically 25 to 35% too narrow, by our tests.", "With spin–orbit coupling a gap in r²SCAN+rVV10 is usually too narrow, so it needn't be nearer the real one than the gap without."], "values": {"filled_shells": {"I 5p": {"electrons_per_atom": 5.7, "centre_eV": -0.96, "lower_mark_eV": -2.2, "upper_mark_eV": -0.2}, "Br 4p": {"electrons_per_atom": 5.7, "centre_eV": -1.69, "lower_mark_eV": -2.8, "upper_mark_eV": -0.6}}, "shares_within_0.3_eV_of_the_valence_band_top_percent": {"I 5p": 64, "Br 4p": 33, "Ca 3d": 2, "the rest": 1}, "shares_within_0.3_eV_of_the_conduction_band_bottom_percent": {"Ca 3d": 59, "Br 4p": 2, "I 5p": 1, "the rest": 38}, "shares_of_the_highest_filled_state_percent": {"I 5p": 67, "Br 4p": 32, "the rest": 1}, "shares_of_the_lowest_empty_state_percent": {"Ca 3d": 54, "Br 4p": 1, "the rest": 44}}, "structure": {"cell": {"a": 14.452, "b": 8.227, "c": 6.636, "beta": 93.78}, "sites": [["Ca", "2a", 0, 0, 0], ["Ca", "4f", 0.25, 0.25, 0.5], ["Mg", "2d", 0, 0.5, 0.5], ["I", "4i", 0.1843, 0, 0.8006], ["Br", "4i", 0.3409, 0, 0.2809], ["Br", "8j", 0.0724, 0.2605, 0.2674]], "relaxed_in": "r²SCAN+rVV10", "starting_structure": "a calculated one from the Alexandria database"}, "ground_state": {"method": "r²SCAN+rVV10", "program": "our DFT code", "energy_above_hull_meV_per_atom": 44, "magnetic_order": "none"}, "run_times": {"this_property": ["Our DFT code, r²SCAN+rVV10 single point with density of states, 2 runs (12 atoms, 4×4×4 k-mesh, 576-point k-mesh for the density of states): 68 to 82 s each on 16 vCPUs (Intel Xeon).", "Of these, the runs added for the analysis of the shells (methods run: r²SCAN+rVV10) used 18 vCPU-minutes.", "Of these, the runs added for the analysis of the band edges (methods run: r²SCAN+rVV10) used 22 vCPU-minutes.", "A calculation may also rest on runs that weren't added for it."]}}